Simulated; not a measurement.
{"formula": "SrSn2Se4", "space_group": "Fdd2", "property": "relaxed structure and ground state", "method": {"name": "r²SCAN+D3", "program": "dft", "in_general": "The crystal is relaxed with density functional theory in a plane-wave PAW code, using r²SCAN+D3, with spin. That is r²SCAN, a meta-GGA functional, with the D3(BJ) correction for dispersion forces. DFT starts from a learned potential's guess (PET-MAD or PET-OMat) where that lies near the starting structure, and from the starting structure too where the guess goes far. A few collinear magnetic orders are tried wherever a moment survives, and the relaxation keeps the starting symmetry unless such an order lowers it. All this is at 0 K, for perfectly ordered crystals, without zero-point energy, spin–orbit coupling or a Hubbard U. D3 adds an attraction between pairs of atoms, whose strength goes by their elements and their numbers of neighbours. It is used with Becke–Johnson damping and without its three-body term. D4 has one, but its pair terms differ too, since they depend on charges and have other fitted numbers. In the binding between layers, chains or molecules, that difference outweighed the triples in about half of 38 crystals that we compared. For some elements the pairs' strength can change abruptly with the number of neighbours, which put steps of up to 75 meV per atom in the energies of their measured crystals as we scaled the cells. Such steps turned up with Cr, Mn, Fe, Co, Ni, Ge, Mo, Tc, Ru, Pd, In, Sn, W, Re, Tl and Pb, though seldom with some of them."}, "notes": ["The dispersion term of r²SCAN+D3 can change abruptly with an atom's number of neighbours. As we scaled measured crystals' cells, this put steps of up to 6 meV per atom in the energies of some with Sn. We didn't check this crystal or its elements' references for such a step. One could make its cell and energy wrong."], "values": {"volume_Å3_per_atom": 30.03, "density_g_per_cm3": 5.06, "formation_energy_eV_per_atom": -0.969, "band_gap_eV": 1.52, "least_direct_gap_eV": 1.55, "magnetic_order": "none"}, "structure": {"cell": {"a": 21.12, "b": 21.066, "c": 15.118}, "sites": [["Sr", "8a", 0, 0, 0], ["Sr", "8a", 0, 0, 0.4773], ["Sr", "16b", 0.003, 0.2466, 0.9911], ["Sn", "16b", 0.0575, 0.1258, 0.1935], ["Sn", "16b", 0.0846, 0.3764, 0.2724], ["Sn", "16b", 0.106, 0.3745, 0.7765], ["Sn", "16b", 0.113, 0.1248, 0.7528], ["Se", "16b", 0.0373, 0.3744, 0.5916], ["Se", "16b", 0.0257, 0.1222, 0.8681], ["Se", "16b", 0.015, 0.1273, 0.3498], ["Se", "16b", 0.0297, 0.3764, 0.0767], ["Se", "16b", 0.1103, 0.2227, 0.6538], ["Se", "16b", 0.1106, 0.0283, 0.6512], ["Se", "16b", 0.1195, 0.222, 0.142], ["Se", "16b", 0.1195, 0.029, 0.1429]], "relaxed_in": "r²SCAN+D3", "starting_structure": "a measured one from the Crystallography Open Database", "before_relaxation": {"space_group": "Fdd2", "cell": {"a": 21.892, "b": 21.893, "c": 13.547}, "sites": [["Sr", "8a", 0, 0, 0], ["Sr", "8a", 0, 0, 0.4948], ["Sr", "16b", 0.0018, 0.2473, 0.9958], ["Sn", "16b", 0.0683, 0.1254, 0.2067], ["Sn", "16b", 0.0741, 0.3748, 0.2785], ["Sn", "16b", 0.1127, 0.3761, 0.7489], ["Sn", "16b", 0.114, 0.1246, 0.7488], ["Se", "16b", 0.0317, 0.3755, 0.6107], ["Se", "16b", 0.0337, 0.1231, 0.8794], ["Se", "16b", 0.0359, 0.127, 0.3844], ["Se", "16b", 0.0369, 0.3743, 0.0979], ["Se", "16b", 0.1205, 0.2153, 0.6332], ["Se", "16b", 0.121, 0.0355, 0.6299], ["Se", "16b", 0.1222, 0.2156, 0.1301], ["Se", "16b", 0.1227, 0.034, 0.1329]]}}, "measured": ["The calculation began from the structure of COD 4000406 (Assoud et al., Chemistry of Materials, 2004, doi:10.1021/cm0499242)."], "notes_on_the_results": {"notes": ["Relaxed SrSn₂Se₄: space group Fdd2, 56 atoms in the primitive cell, 30.03 Å³ per atom, 5.06 g/cm³", "Neighbours: Sr1 and Sr3 have 8 Se at 3.08 to 3.49 Å [SrSe₈ triangular dodecahedron]. Sr2 has 8 Se at 3.07 to 3.57 Å. Sn1 and Sn4 have 4 Se at 2.53 to 2.55 Å [SnSe₄ tetrahedron, angles 103 to 118°]. Sn2 and Sn3 have 4 Se at 2.74 to 3.18 Å [SnSe₄, with angles of 86 to 135°; 2 more Se at 3.70 to 3.76 Å]. Se1, Se4, Se7 and Se8 have 2 Sn (1 at 2.53 to 2.54 and 1 at 2.88 to 3.18 Å) and 2 Sr at 3.07 to 3.39 Å. Se2 and Se3 have 2 Sn at 2.53 to 2.79 Å (87 to 105° apart) and 2 Sr at 3.25 to 3.43 Å. Se5 and Se6 have 2 Sn (1 at 2.55 and 1 at 2.86 to 2.91 Å) (79 to 80° apart) and 2 Sr at 3.21 to 3.57 Å. The shortest Sn–Sn distance is 3.45 Å and Sr–Sn 3.92 Å.", "DFT ends in this structure both from the starting structure and from a learned potential's guess.", "Formation energy: −0.969 eV per atom, from fcc Sr (space group Fm-3m, ferromagnetic in r²SCAN+D3, unlike the real metal; the moments lower it by about 8 meV per atom), grey Sn (space group Fd-3m) and trigonal Se (space group P3_121).", "Magnetism: no moments survive from a start with parallel spins.", "Band gap (r²SCAN+D3): 1.52 eV, indirect, from a point near k = (0.28, 0, 0.32) to a point near k = (0, 0, 0.39). At their nearest, the two edges' k-points lie 0.09 Å⁻¹ apart. The least direct gap is 1.55 eV, at a point near k = (0.1, 0, 0.34). Here k is in the reciprocal axes of the conventional cell."]}, "run_times": {"this_calculation": ["The learned potential PET-MAD, first guess at the structure, which DFT may not use (56 atoms): 29 s on 4 vCPUs (AMD EPYC).", "r²SCAN+D3 single point, 3 runs (56 atoms): from 39 s (2×2×2 k-mesh, spin-polarised) to 93 s (3×3×3 k-mesh) on 16 vCPUs, summing to 2.9 min.", "r²SCAN+D3 relaxation, 3 runs (56 atoms, 2×2×2 k-mesh): from 23 s (2 steps) to 76 s (9 steps) on 16 vCPUs, summing to 2.6 min.", "r²SCAN+D3 single point with band energies, 4 runs (56 atoms, 2×2×2 k-mesh): from 43 s (bands at 8 k-points) to 7.0 min (bands at 39 k-points) on 16 vCPUs, summing to 13 min.", "s-dftd3, D3 dispersion energies at several volumes (56 atoms): 2 s on 4 vCPUs (AMD EPYC).", "Together these used 5.1 vCPU-hours."]}}